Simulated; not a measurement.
{"formula": "Sr3Co2Sn7", "space_group": "Cmmm", "property": "Mössbauer parameters", "of": {"nucleus": "119Sn"}, "method": {"name": "r²SCAN", "program": "dft", "known_error": "In our tests its isomer shifts missed 27 measured ones by 0.12 mm/s on average, and its splittings were typically a quarter off, and too large for tin(II)."}, "notes": ["The parameters are for atoms at rest. Velocities are for the γ ray of 23.87 keV. The splitting has the sign of eQVzz, for the excited level's tabulated quadrupole moment Q of −132 mb (Stone, IAEA, INDC(NDS)-0833, 2021). A site's number counts its element's sites in the structure's order.", "The hyperfine field rests on the calculated magnetic order, leaves out its orbital and dipolar parts, and isn't given as a value. At Sb in Pd₂MnSb it was 15% too large (Phys. Rev. C 13, OSTI 7362589).", "The isomer shift is against CaSnO₃ or SnO₂, from the density at the nucleus by a straight line that is fitted to the measured shifts of 27 sites. How well it ranks similar crystals hasn't been tested.", "Spin–orbit coupling is left out, which can move the gradients at and beside Sn. In our tests it moved some heavy elements' by next to nothing, and Bi's in Bi₂Se₃ by over half.", "The gradients are those of the magnetic state, whose order, uneven filling of the orbitals or slight distortion can give a site a gradient or an asymmetry that the structure's symmetry forbids.", "The remaining notes are on the crystal's structure and ground state.", "r²SCAN puts the magnetic metals Cr, Fe and Co too low in energy beside many of their compounds, so one that has been made can seem unstable, most of all where that element is among its competing phases. r²SCAN puts grey tin, the reference for Sn, about 0.1 eV per atom too far below white tin, the metal (against the real difference in Mehl et al., arXiv:2010.07168). So a metal's formation energy can be about 0.1 eV too high for each Sn atom, as our fit to measured intermetallics also finds, with a wide scatter. That changes its energy above the hull only where elemental Sn is a competing phase.", "r²SCAN can give a metal moments that are too large, or that the real one lacks, and can choose the wrong order."], "structure": {"cell": {"a": 4.669, "b": 27.87, "c": 4.725}, "sites": [["Sr", "2a", 0, 0, 0], ["Sr", "4j", 0, 0.3156, 0.5], ["Co", "4i", 0, 0.1272, 0], ["Sn", "2c", 0.5, 0, 0.5], ["Sn", "4i", 0, 0.2171, 0], ["Sn", "4i", 0, 0.4088, 0], ["Sn", "4j", 0, 0.0892, 0.5]], "relaxed_in": "r²SCAN", "starting_structure": "a calculated one from the Alexandria database"}, "values": {"sites": {"Sn1": {"isomer_shift_mm_per_s": 2.54, "quadrupole_splitting_mm_per_s": -0.93, "Vzz_1e21_V_per_m2": 11.2, "asymmetry": 0.18, "Vzz_axis": "along b", "contact_hyperfine_field_T": null}, "Sn2": {"isomer_shift_mm_per_s": 2.02, "quadrupole_splitting_mm_per_s": -1.11, "Vzz_1e21_V_per_m2": 13.3, "asymmetry": 0.05, "Vzz_axis": "along a", "contact_hyperfine_field_T": null}, "Sn3": {"isomer_shift_mm_per_s": 2.16, "quadrupole_splitting_mm_per_s": -2.03, "Vzz_1e21_V_per_m2": 23.3, "asymmetry": 0.54, "Vzz_axis": "along c", "contact_hyperfine_field_T": null}, "Sn4": {"isomer_shift_mm_per_s": 2.16, "quadrupole_splitting_mm_per_s": -1.97, "Vzz_1e21_V_per_m2": 23.4, "asymmetry": 0.33, "Vzz_axis": "along a", "contact_hyperfine_field_T": null}}, "mean_isomer_shift_mm_per_s": 2.18}, "ground_state": {"method": "r²SCAN", "program": "dft", "energy_above_hull_meV_per_atom": 92, "magnetic_order": "antiferromagnetic"}, "notes_on_the_results": {"notes": ["At Sn1 the calculation gives a contact hyperfine field of zero.", "At Sn2 the calculation gives a contact hyperfine field of size 7.0 T.", "At Sn3 the calculation gives a contact hyperfine field of size 5.5 T.", "At Sn4 the calculation gives a contact hyperfine field of zero.", "By Löwdin's projections, Sn2's valence shell holds 1.36 s and 2.87 p electrons, of which the p orbital along the axis of Vzz holds 0.84 electrons, and the two across it 1.02 each on average; Sn3's valence shell holds 1.44 s and 2.67 p electrons, of which the p orbital along the axis of Vzz holds 0.74 electrons, and the two across it 0.97 each on average; Sn4's valence shell holds 1.44 s and 2.66 p electrons, of which the p orbital along the axis of Vzz holds 0.73 electrons, and the two across it 0.97 each on average. These counts move charge from anions to cations, so they compare only between sites with like neighbours, and to about 0.03 electron. In our tests such counts followed large changes of a gradient, but not always those of about 10%. In a few test crystals an s electron was worth about +3.6 mm/s of shift, and a p electron −0.4."]}, "run_times": {"this_property": ["r²SCAN single point with electric field gradients, 2 runs (24 atoms, spin-polarised): 67 s (144 k-points) and 2.2 min (360 k-points) on 16 vCPUs (AMD EPYC).", "r²SCAN single point (24 atoms, 240 k-points, spin-polarised): 2.0 min on 16 vCPUs (AMD EPYC).", "Together these used 86 vCPU-minutes."]}}